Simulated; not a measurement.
{"formula": "La2RhAgBi4", "space_group": "P-4m2", "property": "electric field gradients and quadrupole couplings", "method": {"name": "r²SCAN+rVV10", "program": "dft", "known_error": "In our tests on 74 crystals, 83 quadrupole couplings of various elements lay typically 10% from the measured ones, and within 25% four times in five, though small ones can be far off."}, "notes": ["The gradients are for atoms at rest. Vzz is the tensor's principal value of largest size. A coupling is the size of eQVzz/h, for the isotope's tabulated quadrupole moment Q (Stone, IAEA, INDC(NDS)-0833, 2021, and for Bi arXiv:2503.19488). A site's number counts its element's sites in the structure's order. The gradients are calculated with harder PAW data than usual, which can change the gradients at elements other than Bi by about a tenth.", "Spin–orbit coupling is left out, which can move the gradients at and beside Bi. In our tests it moved some heavy elements' by next to nothing, and Bi's in Bi₂Se₃ by over half."], "caution": "Some of these results are doubtful; see the notes after them.", "values": {"sites": {"La": {"Vzz_1e21_V_per_m2": -2.74, "asymmetry": 0.85, "isotope": "139La", "quadrupole_coupling_size_MHz": 13.7, "highest_NQR_line_MHz": 2.7}, "Rh": {"Vzz_1e21_V_per_m2": 4.01, "asymmetry": 0.0}, "Ag": {"Vzz_1e21_V_per_m2": 2.49, "asymmetry": 0.0}, "Bi1": {"Vzz_1e21_V_per_m2": -76.5, "asymmetry": 0.0, "Vzz_axis": "along c", "isotope": "209Bi", "quadrupole_coupling_size_MHz": 781, "highest_NQR_line_MHz": 130}, "Bi2": {"Vzz_1e21_V_per_m2": -78.4, "asymmetry": 0.0, "Vzz_axis": "along c", "isotope": "209Bi", "quadrupole_coupling_size_MHz": 800, "highest_NQR_line_MHz": 133}, "Bi3": {"Vzz_1e21_V_per_m2": 30.0, "asymmetry": 0.12, "Vzz_axis": "along c", "isotope": "209Bi", "quadrupole_coupling_size_MHz": 306, "highest_NQR_line_MHz": 51.0}}}, "structure": {"cell": {"a": 4.662, "c": 10.043}, "sites": [["La", "2g", 0, 0.5, 0.2393], ["Rh", "1a", 0, 0, 0], ["Ag", "1b", 0.5, 0.5, 0], ["Bi", "1c", 0.5, 0.5, 0.5], ["Bi", "1d", 0, 0, 0.5], ["Bi", "2g", 0, 0.5, 0.8433]], "relaxed_in": "r²SCAN+rVV10", "starting_structure": "a calculated one from the Open Quantum Materials Database"}, "ground_state": {"method": "r²SCAN+rVV10", "program": "dft", "energy_above_hull_meV_per_atom": 85, "magnetic_order": "none"}, "notes_on_the_results": {"notes": ["By Löwdin's projections, Bi1's p orbital along the axis of Vzz holds 1.34 electrons, and the two across it 1.00 each on average; Bi2's p orbital along the axis of Vzz holds 1.33 electrons, and the two across it 0.99 each on average; Bi3's p orbital along the axis of Vzz holds 1.13 electrons, and the two across it 1.21 each on average. These counts move charge from anions to cations, so they compare only between sites with like neighbours, and to about 0.03 electron. In our tests such counts followed large changes of a gradient, but not always those of about 10%.", "At La, Rh and Ag, a coarser mesh of k-points may change the gradient by up to a quarter, or by 0.04 × 10²¹ V/m² where it is small.", "Where the asymmetry is near 1, Vzz's sign and axis say little."]}, "run_times": {"this_property": ["r²SCAN+rVV10 single point with electric field gradients, 2 runs (8 atoms, 800 eV cutoff): 60 s (968 k-points) and 1.8 min (1,800 k-points) on 16 vCPUs (AMD EPYC).", "r²SCAN+rVV10 single point (8 atoms, 432 k-points): 51 s on 4 vCPUs (AMD EPYC).", "Together these used 47 vCPU-minutes."]}}